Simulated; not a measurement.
{"material": "amorphous Mg₀.₆Hf₀.₄O₁.₄ on monolayer WS₂", "family": "amorphous insulators on monolayer channels", "design": {"channel": "WS2", "host": "Mg", "guest": "Hf", "share": 0.4, "nitrogen": 0}, "what": "one periodic stack of amorphous Mg₀.₆Hf₀.₄O₁.₄ and monolayer WS₂, with two interfaces", "formula": "Hf21Mg31W12H8O77S24", "method": "A stack is periodic, with one perfect trigonal prismatic sheet of 12 formula units between the two faces of a film of the insulator. The film was melted and quenched alone by the learned potential PET-MAD, with every mass set to 25 u, and four hydrogens on each face, which extra anions balance (two H₂O in an oxide). Restraints kept it within 21 Å, the anions apart, and each hydrogen on an anion near its face. That potential, with D3's dispersion, laid the sheet on the film and set the stack's height. Then r²SCAN+rVV10 relaxed its atoms for up to about eight steps at Γ, and r²SCAN at one other k-point lined up the sheet and the film's middle by the potentials at their atoms. The insulator's edges are medians over 6 cells of the glass alone, which PET-MAD quenched and r²SCAN relaxed. They are from PBE0 with 1/ε∞ of exact exchange, in one snapshot of PET-MAD's zero-point and 300 K vibrations. The sheet is cut from the 2H crystal, as r²SCAN+rVV10 relaxes that. Its edges are the free sheet's in HSE06, each moved as spin–orbit coupling moves r²SCAN's. The code is our DFT code, but for the crystal, the spin–orbit shifts and the glass's ε∞, which are VASP's.", "check_against_measurements": {"summary": "This method failed its check, against 20 barriers for holes by photoemission on MoS₂ and WS₂ of one or more layers. A change of insulator was 1.31 eV off (root mean square), where 0.5 was allowed and predicting no change gives 1.28. The values were 1.0 eV off, and the worst, one each of TiO₂ and ZnO, 2.5 eV. Three changes of channel on silica were 0.95 eV off, against 0.57. Six conduction edges by internal photoemission were from 0.4 eV too low to 1.4 eV too high. These figures are from before hydrogen was tethered to the anions in the melt. The channel's gap, which the barrier for electrons subtracts, is unchecked, as are the density, the permittivity and the bonds.", "properties": {}}, "caveats": ["The barriers rest on the dipoles of the film's faces, which the potential and the assumed amount of hydrogen set, and the standard errors leave that out. The potential feels no long-range field, and nothing keeps a film unpolarised. So a stack's barriers are for the film's middle, between faces whose own can differ by 2 eV. An insulator that is grown on a sheet may meet it quite differently, and its screening of the sheet's gap isn't included.", "A stack has a gap if r²SCAN gives it over 0.3 eV at its one k-point. The others are averaged in, and the mean is unsound if they are the majority.", "By our own rule, a cell is partly crystallised if its cations' strongest Bragg peak is over half a perfect crystal's. Glassy ones have 0.15 to 0.4 of it, and some lie between.", "The hybrid's gaps of these glasses can miss those of real films by about 2 eV either way. Silica's is 9.9 eV against a measured 8.9 (Afanas'ev and Stesmans, 2000).", "The quick quench leaves defects in some films, such as molecules of water, or silicon with under four anions."], "this_stack": {"electron_barrier_ev": 3.003, "hole_barrier_ev": 1.117, "r2scan_gap_at_one_k_point_ev": 1.749}, "mean_of_all_stacks": {"electron_barrier_ev": 2.635, "hole_barrier_ev": 1.485, "percent_with_a_gap": 100.0}, "partly_crystallised": false, "strongest_bragg_peak_of_the_cations": 0.269, "closest_pair_across_without_hydrogen": {"atoms": "S–Mg", "angstrom": 3.03}, "hydrogens_on_no_anion": 0, "oxygens_with_two_or_more_hydrogens": 0, "quench_ps": 15.0, "structure_from_learned_potential": {"lattice_angstrom": [[10.97, 0.0, 0.0], [-5.485, 9.5, 0.0], [0.0, 0.0, 24.595]], "sites_fractional": [["W", 0.179, 0.6673, 0.055], ["S", 0.8448, 0.332, 0.9942], ["S", 0.8454, 0.3361, 0.1202], ["W", 0.3456, 0.0013, 0.0555], ["S", 0.011, 0.6656, 0.9908], ["S", 0.0138, 0.67, 0.1169], ["W", 0.1785, 0.1691, 0.0554], ["S", 0.8433, 0.8345, 0.9917], ["S", 0.8461, 0.8337, 0.1189], ["W", 0.345, 0.5008, 0.0561], ["S", 0.011, 0.1681, 0.9924], ["S", 0.0121, 0.1672, 0.1198], ["W", 0.5118, 0.834, 0.0563], ["S", 0.1779, 0.4991, 0.9924], ["S", 0.1789, 0.5027, 0.1197], ["W", 0.5119, 0.3346, 0.0562], ["S", 0.1799, 0.0025, 0.9914], ["S", 0.1771, 0.0011, 0.1173], ["W", 0.6782, 0.6674, 0.0558], ["S", 0.346, 0.3352, 0.9923], ["S", 0.3448, 0.3342, 0.1196], ["W", 0.8451, 0.0008, 0.0562], ["S", 0.5113, 0.6675, 0.9925], ["S", 0.5119, 0.6675, 0.1197], ["W", 0.6777, 0.167, 0.0572], ["S", 0.3462, 0.8345, 0.9925], ["S", 0.3443, 0.8343, 0.1191], ["W", 0.8448, 0.5009, 0.0556], ["S", 0.5132, 0.1684, 0.9928], ["S", 0.5102, 0.1672, 0.1199], ["W", 0.011, 0.8343, 0.054], ["S", 0.6781, 0.5003, 0.9923], ["S", 0.6795, 0.5018, 0.1196], ["W", 0.0123, 0.3341, 0.0569], ["S", 0.678, 0.0014, 0.993], ["S", 0.6783, 0.0002, 0.1202], ["O", 0.7894, 0.5609, 0.624], ["O", 0.2138, 0.9064, 0.2318], ["O", 0.138, 0.806, 0.3279], ["O", 0.5541, 0.0033, 0.286], ["O", 0.2719, 0.8045, 0.5046], ["O", 0.6516, 0.4847, 0.4237], ["O", 0.3147, 0.949, 0.6093], ["Hf", 0.3429, 0.9156, 0.2961], ["Hf", 0.2729, 0.7719, 0.7357], ["O", 0.8356, 0.2957, 0.547], ["Mg", 0.0496, 0.0693, 0.5761], ["Hf", 0.507, 0.6304, 0.7361], ["O", 0.4166, 0.1391, 0.3155], ["O", 0.0444, 0.2632, 0.731], ["Hf", 0.7437, 0.9177, 0.4197], ["O", 0.4542, 0.7444, 0.5668], ["Mg", 0.525, 0.6202, 0.5983], ["Hf", 0.9646, 0.5813, 0.6727], ["O", 0.2492, 0.1481, 0.6087], ["Mg", 0.2958, 0.4275, 0.4046], ["Hf", 0.4819, 0.3193, 0.4571], ["O", 0.5182, 0.2922, 0.8157], ["O", 0.8829, 0.3492, 0.4394], ["Mg", 0.0814, 0.7665, 0.4844], ["O", 0.9413, 0.11, 0.8377], ["O", 0.7387, 0.1338, 0.7874], ["Mg", 0.8709, 0.2966, 0.7384], ["O", 0.6521, 0.813, 0.3459], ["Mg", 0.1759, 0.9795, 0.6591], ["O", 0.4076, 0.9596, 0.7717], ["O", 0.2402, 0.242, 0.2763], ["O", 0.0205, 0.9141, 0.5226], ["Mg", 0.5784, 0.1614, 0.7866], ["Mg", 0.8256, 0.7994, 0.6879], ["O", 0.8635, 0.6354, 0.8326], ["O", 0.0756, 0.6756, 0.6073], ["Mg", 0.7154, 0.9865, 0.3031], ["O", 0.74, 0.3095, 0.332], ["O", 0.4199, 0.4691, 0.478], ["O", 0.2895, 0.235, 0.408], ["Mg", 0.4277, 0.3303, 0.3134], ["Mg", 0.3828, 0.303, 0.7671], ["O", 0.3178, 0.4675, 0.7107], ["O", 0.0034, 0.4825, 0.3246], ["O", 0.7277, 0.359, 0.7469], ["Mg", 0.3485, 0.6717, 0.481], ["O", 0.0165, 0.6599, 0.4151], ["O", 0.0144, 0.9471, 0.3072], ["Mg", 0.6604, 0.6059, 0.3527], ["Hf", 0.6848, 0.4789, 0.7946], ["O", 0.1234, 0.8213, 0.7123], ["Hf", 0.1417, 0.09, 0.4615], ["O", 0.5347, 0.0422, 0.5291], ["O", 0.1087, 0.5658, 0.7211], ["Mg", 0.7474, 0.4009, 0.5726], ["O", 0.6505, 0.8476, 0.855], ["Hf", 0.2772, 0.7599, 0.5853], ["O", 0.8043, 0.3737, 0.874], ["O", 0.7109, 0.0074, 0.6141], ["O", 0.966, 0.888, 0.6299], ["Mg", 0.7729, 0.9695, 0.7938], ["O", 0.5518, 0.1821, 0.4328], ["O", 0.1933, 0.5243, 0.5259], ["O", 0.6927, 0.7136, 0.5488], ["O", 0.1071, 0.2198, 0.5092], ["O", 0.9151, 0.6069, 0.2303], ["O", 0.8919, 0.6082, 0.515], ["O", 0.0413, 0.2184, 0.6185], ["O", 0.8533, 0.6468, 0.7261], ["O", 0.5516, 0.4616, 0.7287], ["O", 0.9125, 0.9205, 0.7545], ["O", 0.853, 0.6688, 0.3281], ["Hf", 0.154, 0.6444, 0.3612], ["O", 0.8788, 0.3749, 0.6617], ["Mg", 0.0155, 0.7917, 0.2641], ["O", 0.1423, 0.7419, 0.8158], ["O", 0.6013, 0.8479, 0.7487], ["O", 0.7777, 0.0432, 0.4871], ["O", 0.2893, 0.6094, 0.4057], ["Mg", 0.0095, 0.3635, 0.5051], ["Mg", 0.8187, 0.4902, 0.2933], ["O", 0.7322, 0.0825, 0.3798], ["Mg", 0.2833, 0.9438, 0.8367], ["O", 0.1388, 0.9887, 0.8168], ["Mg", 0.8626, 0.2183, 0.6139], ["Mg", 0.7118, 0.1945, 0.483], ["Hf", 0.5704, 0.1308, 0.3553], ["Mg", 0.6267, 0.6341, 0.4732], ["O", 0.3495, 0.6593, 0.7832], ["Hf", 0.8773, 0.7363, 0.5683], ["Hf", 0.9982, 0.7936, 0.7828], ["Mg", 0.3653, 0.98, 0.4539], ["O", 0.5678, 0.7894, 0.4644], ["O", 0.5982, 0.6167, 0.8075], ["Hf", 0.6264, 0.9282, 0.541], ["O", 0.4483, 0.9628, 0.8728], ["Hf", 0.1768, 0.4483, 0.7722], ["O", 0.6175, 0.4552, 0.2826], ["Mg", 0.4978, 0.8601, 0.8179], ["O", 0.2325, 0.1616, 0.7168], ["O", 0.3723, 0.7756, 0.6676], ["O", 0.4492, 0.5066, 0.3506], ["Mg", 0.8658, 0.2364, 0.8492], ["Mg", 0.2707, 0.4, 0.536], ["Hf", 0.0795, 0.1245, 0.785], ["Mg", 0.9833, 0.5555, 0.8511], ["O", 0.979, 0.0233, 0.4031], ["Hf", 0.9066, 0.2934, 0.3623], ["Hf", 0.4289, 0.1445, 0.5748], ["Hf", 0.2207, 0.2931, 0.6574], ["Hf", 0.9825, 0.8248, 0.3774], ["O", 0.6211, 0.7143, 0.6668], ["Hf", 0.0742, 0.144, 0.3296], ["O", 0.3275, 0.1274, 0.4994], ["O", 0.9109, 0.1486, 0.3014], ["Mg", 0.4445, 0.6861, 0.3466], ["O", 0.5778, 0.3311, 0.5268], ["O", 0.313, 0.7181, 0.3026], ["O", 0.7976, 0.7644, 0.4254], ["O", 0.0987, 0.3112, 0.3765], ["O", 0.3639, 0.4334, 0.6054], ["Mg", 0.6546, 0.4034, 0.6784], ["Mg", 0.584, 0.8832, 0.6704], ["Mg", 0.8386, 0.5088, 0.4434], ["O", 0.4022, 0.9291, 0.3796], ["O", 0.238, 0.3204, 0.8087], ["O", 0.5763, 0.2557, 0.627], ["O", 0.1568, 0.926, 0.4298], ["O", 0.0076, 0.4122, 0.8142], ["H", 0.619, 0.5039, 0.2499], ["H", 0.2404, 0.9431, 0.1956], ["H", 0.2412, 0.1721, 0.2527], ["H", 0.9584, 0.5812, 0.2025], ["H", 0.6771, 0.8677, 0.8925], ["H", 0.7492, 0.3642, 0.9058], ["H", 0.4656, 0.9646, 0.9111], ["H", 0.6238, 0.6964, 0.8336]]}, "structure_after_r2scan": {"lattice_angstrom": [[10.97, 0.0, 0.0], [-5.485, 9.5, 0.0], [0.0, 0.0, 24.595]], "sites_fractional": [["W", 0.233, 0.6556, 0.0378], ["S", 0.8991, 0.3214, 0.9747], ["S", 0.9016, 0.3247, 0.1025], ["W", 0.4003, 0.9896, 0.0386], ["S", 0.065, 0.6551, 0.9736], ["S", 0.0666, 0.6567, 0.1012], ["W", 0.2335, 0.1575, 0.0378], ["S", 0.8991, 0.8237, 0.974], ["S", 0.9014, 0.824, 0.1022], ["W", 0.3999, 0.4901, 0.0383], ["S", 0.0669, 0.1568, 0.9737], ["S", 0.0677, 0.1573, 0.1021], ["W", 0.5667, 0.8231, 0.0391], ["S", 0.2336, 0.4892, 0.9738], ["S", 0.2331, 0.4901, 0.1019], ["W", 0.5665, 0.3246, 0.0391], ["S", 0.2344, 0.9904, 0.9741], ["S", 0.2326, 0.99, 0.1012], ["W", 0.7337, 0.6574, 0.0387], ["S", 0.4008, 0.3242, 0.9743], ["S", 0.3989, 0.3234, 0.1024], ["W", 0.9015, 0.9907, 0.0384], ["S", 0.567, 0.6572, 0.9748], ["S", 0.5665, 0.6561, 0.1026], ["W", 0.7341, 0.1571, 0.0397], ["S", 0.4009, 0.8226, 0.975], ["S", 0.3986, 0.8221, 0.1024], ["W", 0.8989, 0.4892, 0.0381], ["S", 0.5692, 0.1591, 0.9763], ["S", 0.5661, 0.1568, 0.103], ["W", 0.0659, 0.8232, 0.0375], ["S", 0.7318, 0.4905, 0.9749], ["S", 0.7338, 0.4907, 0.1027], ["W", 0.0672, 0.3231, 0.038], ["S", 0.7339, 0.9911, 0.9759], ["S", 0.7345, 0.9897, 0.1029], ["O", 0.7622, 0.5523, 0.6281], ["O", 0.2039, 0.9035, 0.2345], ["O", 0.1269, 0.8067, 0.3325], ["O", 0.5423, 0.0074, 0.2902], ["O", 0.2534, 0.7938, 0.5091], ["O", 0.6378, 0.4846, 0.4311], ["O", 0.3069, 0.9315, 0.608], ["Hf", 0.3314, 0.9163, 0.3019], ["Hf", 0.2417, 0.7665, 0.7397], ["O", 0.8226, 0.2851, 0.5496], ["Mg", 0.0354, 0.0657, 0.5844], ["Hf", 0.4807, 0.6301, 0.7378], ["O", 0.4018, 0.1401, 0.3203], ["O", 0.0015, 0.2725, 0.7543], ["Hf", 0.7333, 0.919, 0.4239], ["O", 0.4406, 0.7415, 0.5716], ["Mg", 0.5156, 0.6186, 0.6009], ["Hf", 0.9242, 0.571, 0.683], ["O", 0.2346, 0.1291, 0.6188], ["Mg", 0.2825, 0.4257, 0.4107], ["Hf", 0.4698, 0.3197, 0.4662], ["O", 0.5196, 0.304, 0.8154], ["O", 0.8742, 0.3522, 0.4434], ["Mg", 0.0688, 0.7691, 0.4883], ["O", 0.9115, 0.1123, 0.8495], ["O", 0.721, 0.151, 0.7868], ["Mg", 0.8357, 0.2902, 0.7307], ["O", 0.6404, 0.8166, 0.3503], ["Mg", 0.1418, 0.925, 0.6474], ["O", 0.3831, 0.9553, 0.7715], ["O", 0.2298, 0.2458, 0.2829], ["O", 0.011, 0.9147, 0.5286], ["Mg", 0.5454, 0.1451, 0.7986], ["Mg", 0.8039, 0.8224, 0.6935], ["O", 0.8526, 0.6586, 0.8373], ["O", 0.0533, 0.6897, 0.6194], ["Mg", 0.7018, 0.9898, 0.3087], ["O", 0.7274, 0.3142, 0.3372], ["O", 0.4042, 0.4722, 0.4856], ["O", 0.2779, 0.2368, 0.4161], ["Mg", 0.4165, 0.3339, 0.3209], ["Mg", 0.3697, 0.3182, 0.7798], ["O", 0.2865, 0.4664, 0.7172], ["O", 0.9924, 0.4829, 0.3269], ["O", 0.7497, 0.4138, 0.736], ["Mg", 0.3385, 0.6686, 0.4866], ["O", 0.0009, 0.6601, 0.4184], ["O", 0.0059, 0.9505, 0.3112], ["Mg", 0.6521, 0.6102, 0.3584], ["Hf", 0.6855, 0.4985, 0.7941], ["O", 0.101, 0.826, 0.7178], ["Hf", 0.128, 0.0885, 0.4687], ["O", 0.5213, 0.0398, 0.5295], ["O", 0.0661, 0.5608, 0.7365], ["Mg", 0.7344, 0.381, 0.5841], ["O", 0.6291, 0.8571, 0.8558], ["Hf", 0.2452, 0.7274, 0.5886], ["O", 0.78, 0.3949, 0.8549], ["O", 0.6947, 0.0038, 0.6178], ["O", 0.9402, 0.8837, 0.6333], ["Mg", 0.7546, 0.9851, 0.7961], ["O", 0.539, 0.1868, 0.4374], ["O", 0.1786, 0.5261, 0.5399], ["O", 0.6799, 0.7112, 0.5513], ["O", 0.0944, 0.2211, 0.5174], ["O", 0.908, 0.611, 0.2303], ["O", 0.8878, 0.6107, 0.5197], ["O", 0.0344, 0.214, 0.6308], ["O", 0.829, 0.6722, 0.7321], ["O", 0.5247, 0.4637, 0.7323], ["O", 0.9007, 0.9443, 0.7603], ["O", 0.843, 0.6719, 0.33], ["Hf", 0.1388, 0.6424, 0.3659], ["O", 0.8742, 0.3767, 0.6564], ["Mg", 0.0061, 0.7928, 0.2683], ["O", 0.1289, 0.7591, 0.8203], ["O", 0.5864, 0.8533, 0.7495], ["O", 0.7679, 0.0392, 0.492], ["O", 0.2695, 0.6044, 0.4126], ["Mg", 0.9976, 0.3608, 0.5093], ["Mg", 0.8079, 0.4932, 0.2958], ["O", 0.719, 0.0855, 0.3854], ["Mg", 0.2666, 0.954, 0.8377], ["O", 0.121, 0.0017, 0.8278], ["Mg", 0.8571, 0.2116, 0.6156], ["Mg", 0.6996, 0.192, 0.4857], ["Hf", 0.5571, 0.1348, 0.3602], ["Mg", 0.6126, 0.6345, 0.4764], ["O", 0.3318, 0.667, 0.7876], ["Hf", 0.8605, 0.7282, 0.5736], ["Hf", 0.9827, 0.815, 0.7865], ["Mg", 0.3547, 0.9782, 0.4603], ["O", 0.554, 0.7889, 0.4674], ["O", 0.5766, 0.616, 0.8103], ["Hf", 0.6113, 0.9258, 0.5443], ["O", 0.4553, 0.0055, 0.8655], ["Hf", 0.1559, 0.4569, 0.7854], ["O", 0.6043, 0.4564, 0.2869], ["Mg", 0.4764, 0.8591, 0.8165], ["O", 0.2154, 0.1828, 0.7326], ["O", 0.3374, 0.7522, 0.6724], ["O", 0.4399, 0.5108, 0.3582], ["Mg", 0.8672, 0.2634, 0.8445], ["Mg", 0.259, 0.3986, 0.5447], ["Hf", 0.062, 0.139, 0.7984], ["Mg", 0.9787, 0.5825, 0.8557], ["O", 0.9679, 0.0239, 0.4081], ["Hf", 0.8936, 0.2953, 0.3664], ["Hf", 0.4143, 0.1327, 0.5808], ["Hf", 0.2195, 0.2885, 0.6654], ["Hf", 0.9723, 0.8267, 0.3812], ["O", 0.5976, 0.7134, 0.6696], ["Hf", 0.0603, 0.1447, 0.3352], ["O", 0.3135, 0.1266, 0.5068], ["O", 0.8981, 0.1501, 0.3058], ["Mg", 0.4328, 0.6892, 0.3548], ["O", 0.5671, 0.3257, 0.5348], ["O", 0.3022, 0.7191, 0.3092], ["O", 0.7838, 0.7629, 0.4275], ["O", 0.0846, 0.311, 0.3821], ["O", 0.364, 0.4255, 0.6118], ["Mg", 0.6099, 0.406, 0.6773], ["Mg", 0.5512, 0.877, 0.6709], ["Mg", 0.826, 0.5088, 0.4495], ["O", 0.3925, 0.9321, 0.3848], ["O", 0.2238, 0.3333, 0.8214], ["O", 0.5589, 0.2421, 0.6352], ["O", 0.1455, 0.9279, 0.4345], ["O", 0.0414, 0.4494, 0.8489], ["H", 0.5993, 0.5075, 0.2561], ["H", 0.2344, 0.9403, 0.1986], ["H", 0.2366, 0.1729, 0.2633], ["H", 0.9621, 0.5875, 0.2063], ["H", 0.6723, 0.897, 0.8902], ["H", 0.7073, 0.3661, 0.8822], ["H", 0.4909, 0.03, 0.9019], ["H", 0.6071, 0.6967, 0.8352]]}, "definitions": "The barrier for holes is the channel's valence edge less the insulator's, and that for electrons is the insulator's conduction edge less the channel's. By our own rule, the glass's valence edge passes over one filled level for every 20 anions, which in oxides usually puts it 0.2 to 0.7 eV under the highest, and with nitrogen can put it further. Its conduction edge passes over up to as many empty levels that are spread over fewer than ten atoms.", "run_times": ["r²SCAN and HSE06 on the channel in our DFT code, 2 runs (3 to 12 atoms): 22 to 28 s each on 16 vCPUs (AMD EPYC, Intel Xeon).", "melt, quench and vibrations of the glass with PET-MAD, 6 runs (113 atoms): 3,678 to 3,972 s each on 4 vCPUs (AMD EPYC).", "r²SCAN relaxation of the glass in our DFT code, 6 runs (113 atoms): 161 to 482 s each on 16 vCPUs (AMD EPYC, Intel Xeon).", "levels of the glass in our DFT code, once with HSE06 and twice with dielectric-dependent PBE0, 6 runs (113 atoms): 420 to 601 s each on 16 vCPUs (AMD EPYC).", "melt and quench of the film with PET-MAD, 16 runs (137 atoms): 1,039 to 3,076 s each on 4 vCPUs (AMD EPYC, Intel Xeon).", "relaxation of the sheet on the film with PET-MAD and D3, 16 runs (173 atoms): 368 to 714 s each on 4 vCPUs (AMD EPYC).", "r²SCAN+rVV10 relaxation of the stack in our DFT code, 16 runs (173 atoms): 63 to 278 s each on 16 vCPUs (AMD EPYC, Intel Xeon)."]}